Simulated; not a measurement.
{"formula": "Mg2HgSe3", "space_group": "Cc", "property": "point defect", "of": {"defect": "Hg on Mg's site", "site": ["Mg", "4a", 0, 0.0821, 0]}, "method": {"name": "DD-RSH-CAM supercell at one k-point, with the atoms held where r²SCAN+rVV10 left them after a search in PBEsol, and corrected for its size", "program": "VASP 6.6.1, with our DFT code for the band gap and the permittivities, and pydefect 0.10.1 for the correction"}, "notes": ["Charges from +2 to −2 were calculated, in a supercell of 48 atoms whose images lie 11.2 Å apart. There, at one mean-value k-point, away from Γ, VASP relaxed 16 defect structures with PBEsol, and then, with r²SCAN+rVV10, the best at each charge that the defect held. A relaxation stops, often at its first step in the second functional, once it is predicted to gain under 4 meV more in the first or 8 meV in the second, and that gain is counted. One that runs out of steps may have up to 50 meV left. The size correction (after Kumagai and Oba) uses a static permittivity of 9.6 to 10.8 by axis. Of two sites it is on the one that is lowest at a charge of 0, by 0.00 eV in PBEsol. Its other charges were started only there, and on another site its levels may differ.", "An electron that might trap itself beside it wasn't sought. This Hg has no valence electron left to give once the defect's charge is 0, so at +2 the further holes are on the host's atoms. Only the nearest neighbours are listed, so longer bonds may be left out.", "The remaining notes are on the crystal's structure and ground state.", "The gap in r²SCAN+rVV10 is typically 20 to 30% too narrow, by our tests."], "structure": {"cell": {"a": 7.337, "b": 12.709, "c": 7.361, "beta": 109.6}, "sites": [["Mg", "4a", 0, 0.0821, 0], ["Mg", "4a", 0.0043, 0.2491, 0.5003], ["Hg", "4a", 0.0036, 0.4137, -0.0001], ["Se", "4a", 0.3707, 0.0876, 0.116], ["Se", "4a", 0.3745, 0.2571, 0.6309], ["Se", "4a", 0.3896, 0.4161, 0.1309]], "relaxed_in": "r²SCAN+rVV10", "starting_structure": "a calculated one from the Alexandria database"}, "values": {"host_band_gap_eV": 2.83, "stable_charges": [2, 0], "transition_levels": [{"charges": "+2/0", "above_valence_band_eV": 0.56, "below_conduction_band_eV": 2.27}]}, "ground_state": {"method": "r²SCAN+rVV10", "program": "our DFT code", "energy_above_hull_meV_per_atom": 33, "magnetic_order": "none"}, "notes_on_the_results": {"notes": ["VASP then ran DD-RSH-CAM on three of the defect's structures and on the perfect cell, with the atoms held. Those are the states that were stable in r²SCAN or might become so, and the hybrid hasn't tested any other charge. The valence-band top is the perfect cell's highest level, moved by r²SCAN's step from its k-point to the true top, and the gap of 2.8 eV is DD-RSH-CAM's by our DFT code. These values leave out spin–orbit coupling, which narrows the ground state's gap by 0.10 eV. DD-RSH-CAM's share of exact exchange falls from 100% at short range to 18% at long range, which is the inverse of the crystal's electronic permittivity, and is half way between at 0.4 Å.", "As the Fermi level rises through the gap, the defect's charge goes from +2 to 0. (+2/0) lies 0.56 eV above the valence-band top and 2.27 eV below the conduction-band bottom. It takes more than one electron at once (negative U), and there the charge +1 lies 0.29 eV higher. No negative state was found to be stable in the gap.", "Counting from the valence-band top, the study from r²SCAN+rVV10's energies, in HSE06's gap of 2.2 eV, has (+2/0) at 0.18 eV. That puts (+2/0) 2.02 eV below HSE06's conduction-band bottom.", "At a charge of 0, it has 4 Se at 2.67 Å, where Mg had 4 Se at 2.56 Å. At a charge of +2, it has 4 Se at 2.49 to 3.00 Å, where Mg had 4 Se at 2.56 Å, and lies 1.1 Å off the site, and 2 Se atoms have moved 0.8 to 0.9 Å off their sites, and two Se have formed a bond of 2.44 Å."], "on_the_method": {"known_error": "This sort of defect wasn't checked systematically, but donors' levels deeper than 0.1 eV were 0.4 eV from measured ones on average, and anion vacancies' 0.2 eV."}}, "run_times": {"this_property": ["Our DFT code, r²SCAN DFPT permittivity and Born charges with their ground state (12 atoms, 60 k-points, further k-points of its own for the field's response): 81 s on 16 vCPUs (AMD EPYC).", "Our DFT code, RPA@r²SCAN dielectric matrix at one q-point with its ground state (12 atoms, 3 k-points, 1,349 empty bands, 150 eV screening cutoff): 56 s on 16 vCPUs (AMD EPYC).", "Our DFT code, DD-RSH-CAM single point (12 atoms, 3×3×3 k-mesh): 1.9 min on 16 vCPUs (AMD EPYC).", "Our DFT code, DD-RSH-CAM's screened stand-in single point with band energies (12 atoms, 3×3×3 k-mesh, bands at 2 k-points): 2.4 min on 16 vCPUs (AMD EPYC).", "Our DFT code, r²SCAN single point, 2 runs (12 atoms): 9 s (3×3×3 k-mesh) and 46 s (5×5×5 k-mesh) on 4 vCPUs.", "Our DFT code, r²SCAN single point with band energies, 2 runs (12 atoms, 3×3×3 k-mesh): 12 s (bands at 13 k-points) and 52 s (bands at 78 k-points) on 4 vCPUs.", "Our DFT code, HSE06 single point with band energies (12 atoms, 3×3×3 k-mesh, bands at 2 k-points): 83 s on 16 vCPUs (AMD EPYC).", "Our DFT code, r²SCAN single point with band energies (12 atoms, 4×4×4 k-mesh, bands at 4 k-points): 14 s on 4 vCPUs (AMD EPYC 9R45).", "Our DFT code, r²SCAN DFPT Γ-point phonons, permittivity and Born charges with their ground state (12 atoms, 60 k-points, further k-points of its own for the field's response): 4.9 min on 4 vCPUs (AMD EPYC 9R45).", "pydefect, finite-size charge corrections, 16 runs: 2 to 3 s each on 4 vCPUs (AMD EPYC), summing to 36 s.", "Its runs, timed or not, include those on the perfect crystal, and the semilocal search for the defect's structures."]}}